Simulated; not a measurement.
{"formula": "C13H14BN3O", "space_group": "P1", "property": "band gap", "method": {"name": "HSE06, without phonons or spin–orbit coupling, but for the values that name the coupling", "program": "dft", "known_error": "In our tests on crystals of molecules or rare-gas atoms, HSE06's gap was 2 to 4.6 eV narrower than our G₀W₀'s and 3.8 narrower than one measured band gap, though 0.3 above one edge of absorption."}, "notes": ["Coordinates of k are in the reciprocal axes of the conventional cell."], "structure": {"cell": {"a": 6.587, "b": 6.626, "c": 7.822, "alpha": 72.97, "beta": 85.67, "gamma": 70.78}, "sites": [["C", "1a", 0, 0, 0], ["C", "1a", 0.0084, 0.2219, 0.0112], ["C", "1a", 0.0915, 0.3877, 0.4157], ["C", "1a", 0.1324, 0.5367, 0.8324], ["C", "1a", 0.1723, 0.3067, 0.8942], ["C", "1a", 0.1969, 0.2969, 0.2639], ["C", "1a", 0.2566, 0.0553, 0.2906], ["C", "1a", 0.2861, 0.6232, 0.7372], ["C", "1a", 0.3664, 0.1642, 0.8535], ["C", "1a", 0.4803, 0.4809, 0.6977], ["C", "1a", 0.5182, 0.2519, 0.7546], ["C", "1a", 0.6634, 0.4512, 0.2368], ["C", "1a", 0.771, 0.0259, 0.4099], ["H", "1a", -0.0201, 0.6476, 0.8619], ["H", "1a", 0.0048, 0.5667, 0.3662], ["H", "1a", 0.1477, 0.8648, 0.0533], ["H", "1a", 0.208, 0.3602, 0.5188], ["H", "1a", 0.247, 0.946, 0.4219], ["H", "1a", 0.2546, 0.8021, 0.6954], ["H", "1a", 0.2716, 0.3938, 0.1588], ["H", "1a", 0.3711, 0.9808, 0.2022], ["H", "1a", 0.4006, -0.0151, 0.8986], ["H", "1a", 0.5997, 0.5481, 0.6219], ["H", "1a", 0.6669, 0.141, 0.721], ["H", "1a", 0.8508, 0.3488, 0.9755], ["H", "1a", 0.8637, 0.9598, 0.0728], ["H", "1a", 0.981, 0.0122, 0.8598], ["B", "1a", 0.8532, 0.2354, 0.3435], ["O", "1a", 0.9471, 0.2667, 0.4893], ["N", "1a", 0.0456, 0.2021, 0.2048], ["N", "1a", 0.529, 0.6083, 0.1599], ["N", "1a", 0.7111, 0.8738, 0.462]], "relaxed_in": "r²SCAN+rVV10", "starting_structure": "a measured one from the Crystallography Open Database"}, "values": {"band_gap_eV": 5.71, "gap_type": "indirect", "valence_top_at": "zone-boundary point k = (0, 0.5, 0.5)", "conduction_bottom_at": "zone-boundary point k = (0.5, 0.5, 0.5)", "least_direct_gap_eV": 5.77, "least_direct_gap_at": "zone-boundary point k = (0.5, 0.5, 0.5)", "band_gap_with_spin_orbit_eV": 5.71}, "ground_state": {"method": "r²SCAN+rVV10", "program": "dft", "energy_above_hull_meV_per_atom": 272, "band_gap_eV": 4.85, "magnetic_order": "none"}, "notes_on_the_results": {"notes": ["Spin–orbit coupling doesn't change the gap in r²SCAN on this structure, and so is taken not to change HSE06's.", "The remaining notes are on the crystal's structure and ground state.", "Its volume ends 6% smaller than in the measured structure from which it began. The calculation leaves out thermal and zero-point expansion."]}, "run_times": {"this_property": ["HSE06 single point with band energies (32 atoms, 18 k-points, bands at 7 k-points): 19 s on 16 vCPUs (AMD EPYC).", "r²SCAN single point, 2 runs (32 atoms): 5 s (36 k-points) and 15 s (140 k-points) on 16 vCPUs (AMD EPYC).", "r²SCAN single point with band energies, 3 runs (32 atoms, 36 k-points): from 7 s (bands at 15 k-points) to 16 s (bands at 156 k-points) on 16 vCPUs (AMD EPYC), summing to 36 s.", "r²SCAN+SOC single point with band energies (32 atoms, 36 k-points, with a search for the band edges over many further k-points): 52 s on 16 vCPUs (AMD EPYC).", "Together these used 34 vCPU-minutes.", "Of these, the runs added for a study of the band edges with spin–orbit coupling (methods run: r²SCAN, r²SCAN+SOC) used 29 vCPU-minutes.", "A calculation may also rest on runs that weren't added for it."]}}